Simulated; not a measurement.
{"formula": "Ca2LaAg4", "space_group": "Immm", "property": "electric field gradients and quadrupole couplings", "method": {"name": "r²SCAN", "program": "dft", "known_error": "In our tests on 74 crystals, 83 quadrupole couplings of various elements lay typically 10% from the measured ones, and within 25% four times in five, though small ones can be far off."}, "notes": ["The gradients are for atoms at rest. Vzz is the tensor's principal value of largest size. A coupling is the size of eQVzz/h, for the isotope's tabulated quadrupole moment Q (Stone, IAEA, INDC(NDS)-0833, 2021). A site's number counts its element's sites in the structure's order."], "caution": "Some of these results are doubtful; see the notes after them.", "structure": {"cell": {"a": 3.937, "b": 4.653, "c": 19.947}, "sites": [["Ca", "4i", 0, 0, 0.3113], ["La", "2b", 0, 0.5, 0.5], ["Ag", "4i", 0, 0, 0.1456], ["Ag", "4j", 0.5, 0, 0.4317]], "relaxed_in": "r²SCAN", "starting_structure": "a calculated one from the Alexandria database"}, "values": {"sites": {"Ca": {"Vzz_1e21_V_per_m2": -0.32, "asymmetry": 0.14, "isotope": "43Ca", "quadrupole_coupling_size_MHz": 0.313, "highest_NQR_line_MHz": 0.067}, "La": {"Vzz_1e21_V_per_m2": 2.44, "asymmetry": 0.9, "Vzz_axis": "along a", "isotope": "139La", "quadrupole_coupling_size_MHz": 12.2, "highest_NQR_line_MHz": 2.38}, "Ag1": {"Vzz_1e21_V_per_m2": 6.5, "asymmetry": 0.03}, "Ag2": {"Vzz_1e21_V_per_m2": 8.89, "asymmetry": 0.17}}}, "ground_state": {"method": "r²SCAN", "program": "dft", "energy_above_hull_meV_per_atom": 26, "magnetic_order": "none"}, "notes_on_the_results": {"notes": ["At Ca, Ag1 and Ag2, a coarser mesh of k-points may change the gradient by up to a quarter, or by 0.04 × 10²¹ V/m² where it is small.", "Where the asymmetry is near 1, Vzz's sign and axis say little."]}, "run_times": {"this_property": ["r²SCAN single point with electric field gradients, 2 runs (7 atoms): 13 s (1,024 k-points) and 28 s (2,160 k-points) on 16 vCPUs (AMD EPYC)."]}}